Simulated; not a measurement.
{"material": "Hg₀.₅Cd₀.₅Se₀.₆₈₇₅Te₀.₃₁₂₅/In₀.₈₇₅Ga₀.₁₂₅As on InAs₀.₉₃₇₅Sb₀.₀₆₂₅(110)", "family": "junctions between semiconductors of different families", "design": {"substrate": "InAs0.9375Sb0.0625", "face": "110", "first": "Hg0.5Cd0.5Se0.6875Te0.3125", "second": "In0.875Ga0.125As"}, "junction": "Hg₀.₅Cd₀.₅Se₀.₆₈₇₅Te₀.₃₁₂₅/In₀.₈₇₅Ga₀.₁₂₅As on InAs₀.₉₃₇₅Sb₀.₀₆₂₅(110)", "substrate": "InAs0.9375Sb0.0625", "face": "110", "method": "VASP 6.6.1. Each layer is strained to the substrate's lattice and relaxed in r²SCAN+rVV10. Its band edges are HSE06's, plus the shift that spin–orbit coupling gives the valence edge in r²SCAN. A superlattice of the two, relaxed in r²SCAN, lines them up. An alloy's conduction edge is the centre of its lowest unfolded valley. In the second layer, high levels have a lower weight in that centre, which falls to nothing between 1.2 and 1.6 eV above the mean energy of the lower half of the valley's weight. In both layers, the small cell gives only each valley's mean over its equivalent points, which is split as the same strain splits it in the parent crystals, by their HSE06 runs. A parent with no gap, or with no run under this sign of strain, takes a similar crystal's splitting. An alloy's valence edge comes from the centre of its cell's three top levels, split again by the standard three-band formula, with its parents' calculated splitting under this strain and the cell's own strength of spin–orbit coupling. In the first layer, r²SCAN mixes the top of the valence band with conduction levels, so the spin–orbit shift is instead the three-band formula's, with a strength that is interpolated in composition between r²SCAN runs of layers in which the bands don't mix.", "check_against_measurements": {"summary": "Against 14 measured junctions between families, the barrier for holes missed by 0.38 eV on average and by up to 0.75. Ten have germanium or its tin alloy as one side, six of them from one laboratory, and all ten steps came out too large in size. Only two join a III–V to a II–VI, and both came out about 0.2 eV too small. The other two, with silicon and copper chloride, came out 0.6 eV too small, and silicon-rich layers were left out of these rules after that was seen. Ten were measured on (001), where the offset depends on the interface's make-up, and all were calculated on (110). Barriers for electrons missed by 0.34 on average, their changes were no better than predicting none, and the gaps weren't scored.", "properties": {"barrier for holes": {"bar": "missed, with values 0.38 eV off on average against a bar of 0.34, though its error in a change is 0.17 where predicting no change has 0.49", "least_change_taken_as_resolved": "0.65 eV"}}, "failed": {"barrier for electrons": "an error in a change of 0.34 eV, against a bar of 0.17 and 0.33 for predicting no change"}}, "limits": "The atoms are at rest and the interfaces abrupt. Each layer is taken as coherent and uniform, whether or not it could be grown so. This method's gaps are mostly too small, by up to about 0.3 eV in cubic III–V compounds, 0.5 in cubic II–VI ones and 0.9 in ZnO, so it can close a narrow gap that is really open. Real interfaces between families mix and dope each other, which is left out. Against the centre of the top levels in cells of 256 atoms, in r²SCAN without spin–orbit coupling, an alloy's valence edge was mostly within 0.04 eV, but up to 0.12 too low in alloys of very unlike anions, whose highest, partly localised level lay up to 0.18 above it. The small cell also mixes the valleys, so the conduction edge can lie 0.3 eV or more above the cell's lowest level, and is then uncertain by about 0.1. The interpolated coupling is only approximate, above all where the valence and conduction bands come close in HSE06 too. The three-band formula leaves out any real mixing of those bands under strain. The check against measurements was made without the lower weight of high levels, the parents' splitting of the valleys or the interpolated coupling, so it doesn't test those steps.", "definition": "A barrier is the step in energy that a carrier meets in passing from the first layer into the second, as the mean of the superlattice's two interfaces. For electrons it is the second layer's conduction edge less the first's, and for holes the first layer's valence edge less the second's.", "barriers_eV": {"HSE06": {"electrons": null, "holes": null}, "HSE06 with spin–orbit coupling": {"electrons": null, "holes": null}}, "alignment_as_calculated": null, "first_layer": {"material": "Hg0.5Cd0.5Se0.6875Te0.3125", "cell": "one special quasirandom structure of 32 atoms", "unstrained_a_by_Vegards_law_A": 6.262, "mean_strain_in_plane_percent": -2.36, "strain_along_growth_axis_percent": 2.51, "mean_tensile_stress_in_plane_GPa": -1.6, "mean_bond_lengths_A": {"Cd–Se": 2.639, "Cd–Te": 2.795, "Hg–Se": 2.673, "Hg–Te": 2.781}, "band_gap_eV": {"HSE06": 0.486, "HSE06 with spin–orbit coupling": 0.349}, "HSE06_valleys_above_conduction_edge_eV": {"Γ": [0.0], "L": [1.84, 1.84, 1.48, 1.48], "X": [2.78, 2.78, 2.49], "Δ": [2.84, 2.84, 2.57]}, "splitting_of_top_two_valence_bands_by_the_three_band_formula_eV": 0.116, "small_cells_own_highest_level_above_the_valence_edge_without_the_coupling_eV": 0.072, "structure_before_relaxing": {"cell_A": [[8.646, 0.0, 0.0], [0.0, 12.228, 0.0], [0.0, 0.0, 8.984]], "symbols": ["Hg", "Se", "Cd", "Se", "Hg", "Se", "Hg", "Se", "Hg", "Te", "Hg", "Se", "Cd", "Te", "Hg", "Se", "Hg", "Se", "Cd", "Se", "Cd", "Se", "Cd", "Te", "Cd", "Se", "Cd", "Te", "Cd", "Te", "Hg", "Se"], "positions_A": [[0.0, 0.0, 1.123], [0.0, 1.528, 3.369], [2.162, 3.057, 3.369], [2.162, 4.586, 1.123], [0.0, 0.0, 5.615], [0.0, 1.528, 7.861], [2.162, 3.057, 7.861], [2.162, 4.586, 5.615], [0.0, 6.114, 1.123], [0.0, 7.642, 3.369], [2.162, 9.171, 3.369], [2.162, 10.7, 1.123], [0.0, 6.114, 5.615], [0.0, 7.642, 7.861], [2.162, 9.171, 7.861], [2.162, 10.7, 5.615], [4.323, 0.0, 1.123], [4.323, 1.528, 3.369], [6.485, 3.057, 3.369], [6.485, 4.586, 1.123], [4.323, 0.0, 5.615], [4.323, 1.528, 7.861], [6.485, 3.057, 7.861], [6.485, 4.586, 5.615], [4.323, 6.114, 1.123], [4.323, 7.642, 3.369], [6.485, 9.171, 3.369], [6.485, 10.7, 1.123], [4.323, 6.114, 5.615], [4.323, 7.642, 7.861], [6.485, 9.171, 7.861], [6.485, 10.7, 5.615]]}, "structure_after_relaxing": {"cell_A": [[8.646, 0.0, 0.0], [0.0, 12.228, 0.0], [0.0, 0.0, 9.078]], "symbols": ["Hg", "Se", "Cd", "Se", "Hg", "Se", "Hg", "Se", "Hg", "Te", "Hg", "Se", "Cd", "Te", "Hg", "Se", "Hg", "Se", "Cd", "Se", "Cd", "Se", "Cd", "Te", "Cd", "Se", "Cd", "Te", "Cd", "Te", "Hg", "Se"], "positions_A": [[0.027, 0.087, 1.09], [0.021, 1.47, 3.387], [2.146, 3.006, 3.36], [2.153, 4.535, 1.198], [0.034, 0.119, 5.701], [0.04, 1.555, 7.951], [2.201, 3.163, 8.022], [2.239, 4.38, 5.633], [-0.051, 6.113, 1.105], [-0.009, 7.593, 3.463], [2.137, 9.346, 3.389], [2.208, 10.803, 1.172], [0.15, 5.919, 5.689], [0.073, 7.629, 7.881], [2.22, 9.442, 7.996], [2.191, 10.774, 5.671], [4.377, 0.128, 1.131], [4.304, 1.501, 3.409], [6.5, 2.951, 3.315], [6.465, 4.474, 1.161], [4.309, 0.119, 5.675], [4.291, 1.501, 7.942], [6.461, 2.982, 8.057], [6.456, 4.447, 5.671], [4.338, 6.046, 1.263], [4.248, 7.635, 3.389], [6.355, 9.2, 3.556], [6.502, 10.609, 1.121], [4.222, 6.115, 5.528], [4.251, 7.526, 7.942], [6.434, 9.21, 7.743], [6.464, 10.814, 5.639]]}}, "second_layer": {"material": "In0.875Ga0.125As", "cell": "one special quasirandom structure of 32 atoms", "unstrained_a_by_Vegards_law_A": 6.032, "mean_strain_in_plane_percent": 1.36, "strain_along_growth_axis_percent": -0.86, "mean_tensile_stress_in_plane_GPa": 1.6, "mean_bond_lengths_A": {"Ga–As": 2.507, "In–As": 2.647}, "band_gap_eV": {"HSE06": 0.24, "HSE06 with spin–orbit coupling": 0.165}, "HSE06_valleys_above_conduction_edge_eV": {"Γ": [0.0], "L": [1.1, 1.1, 1.28, 1.28], "X": [1.79, 1.79, 1.79], "Δ": [1.84, 1.84, 1.87]}, "splitting_of_top_two_valence_bands_from_its_parents_under_this_strain_eV": 0.109, "small_cells_own_highest_level_above_the_valence_edge_eV": 0.0, "structure_before_relaxing": {"cell_A": [[8.646, 0.0, 0.0], [0.0, 12.228, 0.0], [0.0, 0.0, 8.462]], "symbols": ["In", "As", "In", "As", "In", "As", "In", "As", "In", "As", "In", "As", "In", "As", "In", "As", "In", "As", "In", "As", "Ga", "As", "In", "As", "In", "As", "In", "As", "In", "As", "Ga", "As"], "positions_A": [[0.0, 0.0, 1.058], [0.0, 1.528, 3.173], [2.162, 3.057, 3.173], [2.162, 4.586, 1.058], [0.0, 0.0, 5.289], [0.0, 1.528, 7.404], [2.162, 3.057, 7.404], [2.162, 4.586, 5.289], [0.0, 6.114, 1.058], [0.0, 7.642, 3.173], [2.162, 9.171, 3.173], [2.162, 10.7, 1.058], [0.0, 6.114, 5.289], [0.0, 7.642, 7.404], [2.162, 9.171, 7.404], [2.162, 10.7, 5.289], [4.323, 0.0, 1.058], [4.323, 1.528, 3.173], [6.485, 3.057, 3.173], [6.485, 4.586, 1.058], [4.323, 0.0, 5.289], [4.323, 1.528, 7.404], [6.485, 3.057, 7.404], [6.485, 4.586, 5.289], [4.323, 6.114, 1.058], [4.323, 7.642, 3.173], [6.485, 9.171, 3.173], [6.485, 10.7, 1.058], [4.323, 6.114, 5.289], [4.323, 7.642, 7.404], [6.485, 9.171, 7.404], [6.485, 10.7, 5.289]]}, "structure_after_relaxing": {"cell_A": [[8.646, 0.0, 0.0], [0.0, 12.228, 0.0], [0.0, 0.0, 8.457]], "symbols": ["In", "As", "In", "As", "In", "As", "In", "As", "In", "As", "In", "As", "In", "As", "In", "As", "In", "As", "In", "As", "Ga", "As", "In", "As", "In", "As", "In", "As", "In", "As", "Ga", "As"], "positions_A": [[-0.02, -0.04, 1.039], [-0.007, 1.509, 3.171], [2.184, 3.019, 3.19], [2.171, 4.597, 1.047], [-0.017, -0.04, 5.303], [0.002, 1.538, 7.399], [2.183, 3.025, 7.382], [2.163, 4.625, 5.296], [-0.02, 6.135, 1.033], [0.002, 7.682, 3.179], [2.181, 9.188, 3.194], [2.159, 10.709, 1.059], [-0.018, 6.139, 5.305], [-0.105, 7.773, 7.385], [2.177, 9.187, 7.38], [2.26, 10.795, 5.288], [4.342, -0.042, 1.043], [4.337, 1.421, 3.27], [6.468, 3.01, 3.189], [6.476, 4.566, 1.057], [4.337, -0.032, 5.308], [4.324, 1.449, 7.307], [6.466, 3.016, 7.382], [6.486, 4.595, 5.285], [4.342, 6.124, 1.034], [4.323, 7.652, 3.17], [6.467, 9.185, 3.19], [6.484, 10.623, 0.962], [4.343, 6.131, 5.307], [4.422, 7.742, 7.399], [6.46, 9.201, 7.38], [6.386, 10.711, 5.377]]}}, "superlattice_before_relaxing": {"cell_A": [[8.646, 0.0, 0.0], [0.0, 12.228, 0.0], [0.0, 0.0, 35.07]], "symbols": ["Hg", "Se", "Cd", "Se", "Hg", "Se", "Hg", "Se", "Hg", "Te", "Hg", "Se", "Cd", "Te", "Hg", "Se", "Hg", "Se", "Cd", "Se", "Cd", "Se", "Cd", "Te", "Cd", "Se", "Cd", "Te", "Cd", "Te", "Hg", "Se", "Hg", "Se", "Cd", "Se", "Hg", "Se", "Hg", "Se", "Hg", "Te", "Hg", "Se", "Cd", "Te", "Hg", "Se", "Hg", "Se", "Cd", "Se", "Cd", "Se", "Cd", "Te", "Cd", "Se", "Cd", "Te", "Cd", "Te", "Hg", "Se", "In", "As", "In", "As", "In", "As", "In", "As", "In", "As", "In", "As", "In", "As", "In", "As", "In", "As", "In", "As", "Ga", "As", "In", "As", "In", "As", "In", "As", "In", "As", "Ga", "As", "In", "As", "In", "As", "In", "As", "In", "As", "In", "As", "In", "As", "In", "As", "In", "As", "In", "As", "In", "As", "Ga", "As", "In", "As", "In", "As", "In", "As", "In", "As", "Ga", "As"], "positions_A": [[0.027, 0.087, 1.09], [0.021, 1.47, 3.387], [2.146, 3.006, 3.36], [2.153, 4.535, 1.198], [0.034, 0.119, 5.701], [0.04, 1.555, 7.951], [2.201, 3.163, 8.022], [2.239, 4.38, 5.633], [8.595, 6.113, 1.105], [8.637, 7.593, 3.463], [2.137, 9.346, 3.389], [2.208, 10.803, 1.172], [0.15, 5.919, 5.689], [0.073, 7.629, 7.881], [2.22, 9.442, 7.996], [2.191, 10.774, 5.671], [4.377, 0.128, 1.131], [4.304, 1.501, 3.409], [6.5, 2.951, 3.315], [6.465, 4.474, 1.161], [4.309, 0.119, 5.675], [4.291, 1.501, 7.942], [6.461, 2.982, 8.057], [6.456, 4.447, 5.671], [4.338, 6.046, 1.263], [4.248, 7.635, 3.389], [6.355, 9.2, 3.556], [6.502, 10.609, 1.121], [4.222, 6.115, 5.528], [4.251, 7.526, 7.942], [6.434, 9.21, 7.743], [6.464, 10.814, 5.639], [0.027, 0.087, 10.168], [0.021, 1.47, 12.465], [2.146, 3.006, 12.438], [2.153, 4.535, 10.276], [0.034, 0.119, 14.78], [0.04, 1.555, 17.029], [2.201, 3.163, 17.1], [2.239, 4.38, 14.711], [8.595, 6.113, 10.183], [8.637, 7.593, 12.541], [2.137, 9.346, 12.467], [2.208, 10.803, 10.25], [0.15, 5.919, 14.768], [0.073, 7.629, 16.959], [2.22, 9.442, 17.074], [2.191, 10.774, 14.749], [4.377, 0.128, 10.209], [4.304, 1.501, 12.487], [6.5, 2.951, 12.393], [6.465, 4.474, 10.239], [4.309, 0.119, 14.754], [4.291, 1.501, 17.02], [6.461, 2.982, 17.135], [6.456, 4.447, 14.749], [4.338, 6.046, 10.341], [4.248, 7.635, 12.468], [6.355, 9.2, 12.634], [6.502, 10.609, 10.199], [4.222, 6.115, 14.607], [4.251, 7.526, 17.02], [6.434, 9.21, 16.821], [6.464, 10.814, 14.717], [8.626, 12.188, 19.195], [8.64, 1.509, 21.327], [2.184, 3.019, 21.346], [2.171, 4.597, 19.203], [8.629, 12.188, 23.459], [0.002, 1.538, 25.556], [2.183, 3.025, 25.539], [2.163, 4.625, 23.453], [8.627, 6.135, 19.189], [0.002, 7.682, 21.335], [2.181, 9.188, 21.351], [2.159, 10.709, 19.215], [8.628, 6.139, 23.462], [8.542, 7.773, 25.541], [2.177, 9.187, 25.536], [2.26, 10.795, 23.444], [4.342, 12.186, 19.199], [4.337, 1.421, 21.426], [6.468, 3.01, 21.346], [6.476, 4.566, 19.213], [4.337, 12.196, 23.464], [4.324, 1.449, 25.463], [6.466, 3.016, 25.538], [6.486, 4.595, 23.441], [4.342, 6.124, 19.19], [4.323, 7.652, 21.326], [6.467, 9.185, 21.346], [6.484, 10.623, 19.119], [4.343, 6.131, 23.463], [4.422, 7.742, 25.556], [6.46, 9.201, 25.536], [6.386, 10.711, 23.533], [8.626, 12.188, 27.652], [8.64, 1.509, 29.784], [2.184, 3.019, 29.803], [2.171, 4.597, 27.66], [8.629, 12.188, 31.916], [0.002, 1.538, 34.012], [2.183, 3.025, 33.995], [2.163, 4.625, 31.909], [8.627, 6.135, 27.646], [0.002, 7.682, 29.792], [2.181, 9.188, 29.807], [2.159, 10.709, 27.672], [8.628, 6.139, 31.918], [8.542, 7.773, 33.998], [2.177, 9.187, 33.993], [2.26, 10.795, 31.901], [4.342, 12.186, 27.656], [4.337, 1.421, 29.883], [6.468, 3.01, 29.802], [6.476, 4.566, 27.67], [4.337, 12.196, 31.921], [4.324, 1.449, 33.92], [6.466, 3.016, 33.995], [6.486, 4.595, 31.898], [4.342, 6.124, 27.647], [4.323, 7.652, 29.783], [6.467, 9.185, 29.803], [6.484, 10.623, 27.575], [4.343, 6.131, 31.92], [4.422, 7.742, 34.012], [6.46, 9.201, 33.993], [6.386, 10.711, 31.99]]}, "superlattice_after_relaxing": {"cell_A": [[8.646, 0.0, 0.0], [0.0, 12.228, 0.0], [0.0, 0.0, 35.07]], "symbols": ["Hg", "Se", "Cd", "Se", "Hg", "Se", "Hg", "Se", "Hg", "Te", "Hg", "Se", "Cd", "Te", "Hg", "Se", "Hg", "Se", "Cd", "Se", "Cd", "Se", "Cd", "Te", "Cd", "Se", "Cd", "Te", "Cd", "Te", "Hg", "Se", "Hg", "Se", "Cd", "Se", "Hg", "Se", "Hg", "Se", "Hg", "Te", "Hg", "Se", "Cd", "Te", "Hg", "Se", "Hg", "Se", "Cd", "Se", "Cd", "Se", "Cd", "Te", "Cd", "Se", "Cd", "Te", "Cd", "Te", "Hg", "Se", "In", "As", "In", "As", "In", "As", "In", "As", "In", "As", "In", "As", "In", "As", "In", "As", "In", "As", "In", "As", "Ga", "As", "In", "As", "In", "As", "In", "As", "In", "As", "Ga", "As", "In", "As", "In", "As", "In", "As", "In", "As", "In", "As", "In", "As", "In", "As", "In", "As", "In", "As", "In", "As", "Ga", "As", "In", "As", "In", "As", "In", "As", "In", "As", "Ga", "As"], "positions_A": [[0.047, 0.049, 0.979], [0.035, 1.375, 3.342], [2.157, 2.942, 3.276], [2.15, 4.576, 1.146], [0.042, 0.054, 5.663], [0.033, 1.441, 7.937], [2.22, 3.008, 8.006], [2.23, 4.24, 5.603], [8.581, 6.287, 0.846], [8.639, 7.439, 3.419], [2.134, 9.188, 3.466], [2.196, 10.654, 1.21], [0.144, 5.785, 5.662], [0.066, 7.506, 7.851], [2.212, 9.318, 7.964], [2.191, 10.694, 5.666], [4.32, 0.11, 0.9], [4.286, 1.371, 3.303], [6.485, 2.819, 3.242], [6.475, 4.502, 1.156], [4.314, 0.037, 5.601], [4.305, 1.359, 7.914], [6.455, 2.869, 8.005], [6.451, 4.311, 5.61], [4.351, 6.148, 1.119], [4.255, 7.518, 3.404], [6.376, 9.054, 3.566], [6.477, 10.533, 1.136], [4.209, 5.968, 5.522], [4.265, 7.429, 7.903], [6.447, 9.122, 7.704], [6.475, 10.727, 5.602], [0.015, -0.028, 10.154], [0.031, 1.376, 12.433], [2.153, 2.921, 12.415], [2.16, 4.426, 10.238], [0.026, -0.087, 14.676], [0.045, 1.436, 16.947], [2.175, 3.177, 17.202], [2.221, 4.26, 14.716], [8.591, 5.992, 10.167], [8.648, 7.474, 12.524], [2.168, 9.203, 12.396], [2.203, 10.691, 10.208], [0.143, 5.829, 14.777], [0.027, 7.594, 16.947], [2.186, 9.439, 17.099], [2.211, 10.639, 14.677], [4.381, 0.005, 10.21], [4.303, 1.397, 12.478], [6.502, 2.838, 12.341], [6.46, 4.36, 10.188], [4.322, -0.005, 14.739], [4.291, 1.422, 17.025], [6.486, 2.928, 17.127], [6.465, 4.325, 14.699], [4.341, 5.943, 10.294], [4.273, 7.504, 12.436], [6.369, 9.088, 12.653], [6.502, 10.48, 10.195], [4.217, 5.965, 14.568], [4.306, 7.578, 16.872], [6.469, 9.377, 17.156], [6.455, 10.665, 14.761], [8.659, 12.324, 19.215], [8.639, 1.623, 21.359], [2.189, 3.087, 21.444], [2.171, 4.623, 19.305], [8.632, 12.264, 23.468], [0.004, 1.63, 25.563], [2.18, 3.129, 25.576], [2.165, 4.747, 23.502], [8.616, 6.084, 19.316], [-0.004, 7.775, 21.342], [2.185, 9.268, 21.331], [2.162, 10.841, 19.229], [8.626, 6.25, 23.487], [8.54, 7.874, 25.567], [2.175, 9.284, 25.572], [2.261, 10.862, 23.453], [4.324, 12.298, 19.297], [4.346, 1.535, 21.503], [6.469, 3.126, 21.392], [6.488, 4.544, 19.194], [4.333, 12.27, 23.501], [4.317, 1.546, 25.484], [6.464, 3.11, 25.569], [6.486, 4.708, 23.485], [4.364, 6.076, 19.252], [4.337, 7.739, 21.295], [6.471, 9.29, 21.387], [6.498, 10.842, 19.258], [4.347, 6.251, 23.471], [4.42, 7.84, 25.582], [6.458, 9.295, 25.58], [6.385, 10.795, 23.583], [8.623, 12.29, 27.671], [8.633, 1.595, 29.817], [2.177, 3.103, 29.843], [2.166, 4.69, 27.704], [8.628, 12.285, 31.964], [0.008, 1.647, 34.049], [2.173, 3.119, 34.013], [2.162, 4.726, 31.939], [8.622, 6.227, 27.657], [-0.003, 7.788, 29.787], [2.178, 9.289, 29.857], [2.157, 10.808, 27.711], [8.633, 6.222, 31.888], [8.555, 7.89, 33.915], [2.219, 9.243, 34.052], [2.258, 10.888, 31.975], [4.338, 12.285, 27.671], [4.334, 1.517, 29.891], [6.466, 3.107, 29.851], [6.473, 4.656, 27.709], [4.325, 12.292, 31.921], [4.306, 1.577, 33.877], [6.463, 3.083, 34.009], [6.478, 4.705, 31.944], [4.339, 6.216, 27.674], [4.321, 7.751, 29.809], [6.462, 9.288, 29.83], [6.48, 10.727, 27.607], [4.329, 6.241, 31.956], [4.41, 7.755, 34.098], [6.416, 9.189, 33.926], [6.376, 10.812, 32.019]]}, "notes_on_the_results": {"why_null": "Values of electrons, holes and alignment_as_calculated that aren't known to be sound are left out."}, "run_times": ["r²SCAN+rVV10 relaxation of a strained layer in VASP, 2 runs (32 atoms): 1,420 to 3,593 s each on 16 vCPUs (AMD EPYC).", "r²SCAN and HSE06 levels of a strained layer in VASP, 2 runs (32 atoms): 1,992 to 2,545 s each on 16 vCPUs (AMD EPYC, Intel Xeon).", "r²SCAN levels of a strained layer, without and with spin–orbit coupling, in VASP, 2 runs (32 atoms): 694 to 842 s each on 16 vCPUs (AMD EPYC).", "r²SCAN relaxation of the superlattice in VASP, 3 runs (128 atoms): 4,098 to 7,265 s each on 60 vCPUs (AMD EPYC)."]}